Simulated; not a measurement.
{"formula": "Tl3Cu3Ta2S8", "space_group": "C2", "property": "point defect", "of": {"defect": "S vacancy", "site": ["S", "4c", 0.1663, 1.0016, 0.9319]}, "method": {"name": "HSE06 supercell at one k-point, with the atoms held where r²SCAN+rVV10 left them after a search in PBEsol, and corrected for its size", "program": "VASP 6.6.1, with our DFT code for the band gap and the permittivities, and pydefect 0.10.1 for the correction", "known_error": "Seven anion vacancies' levels were 0.5 eV from measured ones on average."}, "notes": ["Charges from +2 to −4 were calculated, in a supercell of 64 atoms whose images lie 11.7 Å apart. There, at one mean-value k-point, away from Γ, VASP relaxed 25 defect structures with PBEsol, and then, with r²SCAN+rVV10, the best at each charge that the defect held. A relaxation stops, often at its first step in the second functional, once it is predicted to gain under 4 meV more in the first or 8 meV in the second, and that gain is counted. One that runs out of steps may have up to 50 meV left. The size correction (after Kumagai and Oba) uses a static permittivity of 13.4 to 18.8 by axis. Of three sites it is on the one that is lowest at a charge of +2, by 0.57 and 0.59 eV in PBEsol. Its other charges were started only there, and on another site its levels may differ. Of the four sites that S has, only three were calculated.", "Each charge's spin was chosen at a k-point that splits degenerate levels, and in PBEsol unless another came close there, so a higher one may be the true one. Only the nearest neighbours are listed, so longer bonds may be left out.", "The remaining notes are on the crystal's structure and ground state.", "r²SCAN+rVV10 puts Cu's and Ag's filled d levels too high, so such a compound's gap is typically 0.6 to 1.1 eV too narrow, and can close.", "With spin–orbit coupling a gap in r²SCAN+rVV10 is usually too narrow, so it needn't be nearer the real one than the gap without."], "caution": "Some of these results are doubtful; see the notes after them.", "structure": {"cell": {"a": 19.234, "b": 5.514, "c": 7.237, "beta": 96.31}, "sites": [["Tl", "2a", 0, 0, 0], ["Tl", "4c", 0.1785, 0.5091, 0.2071], ["Cu", "2b", 0, 0.747, 0.5], ["Cu", "4c", 0.1263, 0.2452, 0.6808], ["Ta", "4c", 0.1317, 0.7449, 0.6911], ["S", "4c", 0.0383, 0.5094, 0.7564], ["S", "4c", 0.0945, 0.9798, 0.436], ["S", "4c", 0.1663, 1.0016, 0.9319], ["S", "4c", 0.2191, 0.4918, 0.6293]], "relaxed_in": "r²SCAN+rVV10", "starting_structure": "a calculated one from the Materials Project"}, "values": {"host_band_gap_eV": 2.62, "stable_charges": [2, 1, 0, -1, -2], "further_charges_may_be_stable": true, "transition_levels": [{"charges": "+2/+1", "above_valence_band_eV": 0.51, "below_conduction_band_eV": 2.11}, {"charges": "+1/0", "above_valence_band_eV": 1.11, "below_conduction_band_eV": 1.51}, {"charges": "0/-1", "above_valence_band_eV": 2.38, "below_conduction_band_eV": 0.24}, {"charges": "-1/-2", "above_valence_band_eV": 2.53, "below_conduction_band_eV": 0.09}]}, "ground_state": {"method": "r²SCAN+rVV10", "program": "our DFT code", "energy_above_hull_meV_per_atom": 0, "magnetic_order": "none"}, "notes_on_the_results": {"notes": ["VASP then ran HSE06 on seven of the defect's structures and on the perfect cell, with the atoms held. Those are the states that were stable in r²SCAN or might become so, and the hybrid hasn't tested any other charge. The valence-band top is the perfect cell's highest level, moved by r²SCAN's step from its k-point to the true top, and the gap of 2.6 eV is HSE06's by our DFT code. These values leave out spin–orbit coupling, which narrows the ground state's gap by 0.22 eV.", "As the Fermi level rises through the gap, the defect's charge seems to go from +2 to +1, then 0, then −1, then −2. (+2/+1) lies 0.51 eV above the valence-band top and 2.11 eV below the conduction-band bottom. (+1/0) lies 1.11 eV above the valence-band top and 1.51 eV below the conduction-band bottom. (0/−1) lies 2.38 eV above the valence-band top and 0.24 eV below the conduction-band bottom. (−1/−2) lies 2.53 eV above the valence-band top and 0.09 eV below the conduction-band bottom.", "Counting from the valence-band top, the study from r²SCAN+rVV10's energies, in the same gap, has (+2/+1) at 0.48 eV; (+1/0) at 1.05 eV; (0/−1) at 2.27 eV; (−1/−2) at 2.44 eV.", "At a charge of +2, its nearest Ta (at first 2.29 Å away) moves about 0.2 Å inwards, and its nearest Cu (at first 2.32 Å away) moves about 0.15 Å outwards. At a charge of +1, with one unpaired electron and 76% of the atoms' spin on one Ta, its nearest Ta (at first 2.29 Å away) moves about 0.05 Å inwards, and its nearest Cu (at first 2.32 Å away) moves about 0.2 Å outwards. At a charge of 0, its nearest Ta (at first 2.29 Å away) moves about 0.1 Å outwards, and its nearest Cu (at first 2.32 Å away) moves about 0.55 Å inwards. At a charge of −1, with one unpaired electron and 58% of the atoms' spin on one Ta, its nearest Ta (at first 2.29 Å away) moves about 0.05 Å inwards, and its nearest Cu (at first 2.32 Å away) moves about 0.45 Å inwards. At a charge of −2, with two unpaired electrons and 59% of the atoms' spin on one Ta, one Tl atom nearby moves 1.0 Å towards the site, and then has 1 Cu at 3.16 Å, 6 S at 3.19 to 3.62 Å, 2 Ta at 3.20 to 3.77 Å and 1 Tl at 3.81 Å, while one other Tl atom moves 0.7 Å towards the site.", "At a charge of −1, HSE06 leaves a force of 0.7 eV/Å, net of any in the perfect cell, on an atom, so that state might gain up to some tenths of an eV by relaxing.", "At a charge of −4 at least one starting structure didn't settle, or rearranged the whole cell, and is left out. That near the conduction-band bottom, and at so high a charge, (−1/−2) may not lie in the gap at all, given the error of the correction for the cell's size.", "The study in r²SCAN has these doubts, which the hybrid hasn't tested. A separate search, for the crystal's doping limits, found this defect lower, with a formation energy at the valence-band top of 6.96 eV at a charge of −2 and 9.68 eV at −3, though perhaps on another site. So a stable charge or a level may be missing or wrong here.", "The charge −1 is stable by only 0.07 eV, which is within this method's error, so it may not be stable at all. In such a compound of Tl, HSE06's gap may be too wide as well as too narrow, and the levels' depths err with it."]}, "run_times": {"this_property": ["Our DFT code, r²SCAN single point (16 atoms, 30 k-points): 19 s on 4 vCPUs (AMD EPYC).", "Our DFT code, r²SCAN single point (16 atoms, 135 k-points): 12 s on 16 vCPUs (AMD EPYC).", "Our DFT code, r²SCAN single point with band energies, 2 runs (16 atoms, 30 k-points): 11 s (bands at 27 k-points) and 27 s (bands at 79 k-points) on 16 vCPUs (AMD EPYC).", "Our DFT code, HSE06 single point with band energies (16 atoms, 30 k-points, bands at 2 k-points): 3.1 min on 16 vCPUs (Intel Xeon).", "Our DFT code, r²SCAN single point with band energies (16 atoms, 48 k-points, bands at 4 k-points): 36 s on 4 vCPUs (Intel Xeon).", "Our DFT code, r²SCAN DFPT Γ-point phonons, permittivity and Born charges with their ground state (16 atoms, 48 k-points, further k-points of its own for the field's response): 2.4 min on 16 vCPUs (Intel Xeon).", "Our DFT code, r²SCAN DFPT Γ-point phonons with their ground state (16 atoms, 162 k-points): 4.1 min on 16 vCPUs (Intel Xeon).", "pydefect, finite-size charge corrections, 34 runs: 2 to 3 s each on 4 vCPUs (AMD EPYC), summing to 87 s.", "Its runs, timed or not, include those on the perfect crystal, and the semilocal search for the defect's structures."]}}